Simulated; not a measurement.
{"formula": "SiB3", "space_group": "Imma", "property": "pair of antisites", "of": {"defect": "B and Si on each other's sites", "charge": 0}, "method": {"name": "r²SCAN supercell, relaxed in a fixed cell", "program": "dft", "known_error": "It wasn't checked against measurement; in seven tests a larger cell changed it by up to 0.34 eV, and may change it by more where the two atoms aren't neighbours or leave their sites."}, "notes": ["Two nearby atoms of unlike elements, from among B and Si, were exchanged in a supercell of 128 atoms that repeats every 10.4 Å, and all atoms were relaxed in the fixed cell.", "Only the neutral defect was calculated, though in a crystal with a gap a charged one may cost less.", "An element's sites are numbered in the order in which the structure lists them.", "The remaining notes are on the crystal's structure and ground state.", "The gap in r²SCAN is typically 20 to 30% too narrow, by our tests."], "structure": {"cell": {"a": 8.364, "b": 12.555, "c": 6.205}, "sites": [["Si", "8h", 0, 0.1546, 0.0025], ["Si", "8i", 0.2315, 0.25, 0.5637], ["B", "8h", 0, 0.0691, 0.7287], ["B", "8h", 0, 0.0744, 0.2764], ["B", "16j", 0.1107, 0.1126, 0.5027], ["B", "16j", 0.1749, 0.0016, 0.3447]], "relaxed_in": "r²SCAN", "starting_structure": "a calculated one from the Materials Project"}, "values": {"energy_to_exchange_two_nearby_atoms_eV": 0.91}, "ground_state": {"method": "r²SCAN", "program": "dft", "energy_above_hull_meV_per_atom": 0, "magnetic_order": "none"}, "notes_on_the_results": {"notes": ["The cheapest pair is B3–Si2 (2.03 Å), whose exchange takes 0.91 eV.", "The mean distance to the atoms that were nearest to each site goes from 1.79 to 2.06 Å with Si on B3's site and from 2.03 to 1.92 Å with B on Si2's site. The only distance that shortens by 0.4 Å or more, to under 3.6 Å, is B–Si, from 2.58 to 2.15 Å.", "The crystal's gap in r²SCAN is 1.54 eV, and the swap leaves no level deep in it, and no free electrons or holes.", "A learned potential (PET-OMat) gave DFT its first guesses, and found no other low minimum by pushing the atoms around this pair, leaving aside any in which it goes back. Also relaxed: B2–Si1 (1.98 Å), 0.34 eV higher; B1–Si1 (2.01 Å), 0.36 eV higher. Further pairs were relaxed only with that potential, which puts B4–Si1 (3.26 Å), B4–Si1 (3.21 Å), B4–Si2 (3.43 Å) and 10 more higher, though it can misrank them."]}, "run_times": {"this_property": ["The learned potential PET-OMat, relaxations of a supercell with an antisite pair (128 atoms, 16 defect positions): 67 s on 16 vCPUs (AMD EPYC).", "r²SCAN relaxation in a fixed cell, 4 runs (128 atoms, 8 k-points): from 84 s to 1.9 min (both of those: 4 steps) on 16 vCPUs, summing to 6.8 min.", "r²SCAN single point, 9 runs: from 4 s (32 atoms, 32 k-points) to 3.5 min (128 atoms, 8 k-points, spin-polarised) on 16 vCPUs, summing to 13 min.", "Together these used 5.7 vCPU-hours.", "Its runs, timed or not, include those on the perfect crystal."]}}